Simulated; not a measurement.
{"formula": "ZrSnSe3S", "space_group": "Pmn2_1", "property": "orbital make-up of the electronic states", "method": {"name": "r²SCAN+rVV10, with Löwdin's projections of the states", "program": "our DFT code", "known_error": "In our tests on 61 crystals, our DFT code and VASP agreed within 0.05 eV on a centre and 1 point on a share nine times in ten, but another choice of orbitals often changes a share by 10 to 60% of itself, and typically moves a centre by 0.1 eV, or by 0.3 for an early metal's d and 0.7 for a metal's p."}, "notes": ["Our DFT code projects the states on free atoms' orbitals, made orthogonal by Löwdin's method, and our own script averages over energy, so counts and shares are approximate.", "A shell's centre is the mean energy of the middle 80% of its filled states, over all its element's atoms, and its marks are the means around their 10% and 90% points. Its count includes its share of the bonds, so a formally empty shell has one too.", "Energies are from the Fermi level, and states are counted down to −17 eV. A shell may have gaps between its marks, so its centre is a mean and needn't be a level. Weight in a distant band can pull a mark far out, and the centre too.", "Densities of states are of both spins, and are converged to about 5%, except beside narrow peaks and in dips. Those at the Fermi level are averaged over about 0.1 eV, so beside a steep edge they take in its tail.", "The rest of the states lies in shells that aren't named, such as most elements' outer s, or in no orbital, as between the atoms. Most metals' empty p shells aren't projected on, so their neighbours' counts and shares take in part of that weight.", "These states are calculated without spin–orbit coupling, which would split Se 4p and Sn 5p."], "caution": "The crystal's structure or ground state is in some doubt; see the notes after the results.", "values": {"filled_shells": {"Zr 4d": {"electrons_per_atom": 2.6, "centre_eV": null, "lower_mark_eV": null, "upper_mark_eV": -1.2}, "Sn 5s": {"electrons_per_atom": 1.2, "centre_eV": -7.85, "lower_mark_eV": -13.5, "upper_mark_eV": -5.6}, "Sn 5p": {"electrons_per_atom": 2.0, "centre_eV": null, "lower_mark_eV": null, "upper_mark_eV": -2.3}, "Se 4p": {"electrons_per_atom": 4.5, "centre_eV": -2.11, "lower_mark_eV": -4.3, "upper_mark_eV": -0.6}, "S 3p": {"electrons_per_atom": 4.6, "centre_eV": -2.59, "lower_mark_eV": -5.0, "upper_mark_eV": -0.9}}, "states_at_the_fermi_level_per_eV_per_atom": 0.11, "mean_states_per_eV_per_atom_in_ranges_from_the_fermi_level": {"−1.5 to 0 eV": 0.76, "−0.3 to 0 eV": 0.26, "0 to 0.3 eV": 0.064, "0 to 1.5 eV": 0.2}, "shares_at_the_fermi_level_percent": {"Se 4p": 64, "Zr 4d": 14, "Sn 5s": 11, "S 3p": 8, "Sn 5p": 1, "the rest": 3}, "states_at_the_fermi_level_per_eV_per_atom_of_its_element": {"Zr 4d": 0.087, "Sn 5s": 0.068, "Sn 5p": 0.005, "Se 4p": 0.14, "S 3p": 0.05}}, "structure": {"cell": {"a": 3.768, "b": 6.599, "c": 12.438}, "sites": [["Zr", "2a", 0, 0.0657, 0], ["Sn", "2a", 0, 0.4222, 0.4781], ["Se", "2a", 0, 0.0762, 0.3625], ["Se", "2a", 0, 0.3994, 0.8596], ["Se", "2a", 0, 0.7517, 0.617], ["S", "2a", 0, 0.7301, 0.1001]], "relaxed_in": "r²SCAN+rVV10", "starting_structure": "a calculated one from the Open Quantum Materials Database"}, "ground_state": {"method": "r²SCAN+rVV10", "program": "our DFT code", "energy_above_hull_meV_per_atom": 96, "magnetic_order": "none"}, "notes_on_the_results": {"notes": ["Part of Zr 4d lies far down, among the s bands, which pull its lower mark down to −9.5 eV, and can pull its centre too, which comes out at −2.98 eV, so neither is given as a value.", "Part of Sn 5p lies far down, among the s bands, which pull its lower mark down to −12.8 eV, and can pull its centre too, which comes out at −5.74 eV, so neither is given as a value.", "Within 1.5 eV of the Fermi level the density of states, per eV and atom and averaged over about 0.1 eV, is highest (1.19) at −1.20 eV. Within 1.5 eV of the Fermi level it is lowest (0.064) at +0.20 eV.", "The remaining notes are on the crystal's structure and ground state.", "The ground state's bands, in r²SCAN+rVV10, touch or overlap only slightly, and that functional can close a real gap.", "Spin–orbit coupling takes the ground state's density of states at the Fermi level from 0.11 to 0.13 per eV per atom."]}, "run_times": {"this_property": ["Our DFT code, r²SCAN+rVV10 single point with density of states (12 atoms, 180 k-points, 1,020-point k-mesh for the density of states): 47 s on 16 vCPUs (AMD EPYC)."]}}